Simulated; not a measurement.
{"formula": "ZrRh3Al2", "space_group": "P4/mmm", "property": "optical response and colour of a metal", "method": {"name": "r²SCAN", "program": "dft", "known_error": "In our tests on 21 metals, its reflectance near 633 nm missed the measured one by 4 percentage points in the median, but by 19 to 28 in copper, TiN and AuAl₂, and in an earlier test by 38 in VN."}, "notes": ["The spectrum is that of independent particles, without local fields or spin–orbit coupling. The free electrons' damping isn't calculated, but taken as 0.1 eV. The transitions between bands are smeared by 0.1 eV, and their lifetimes, which would smooth peaks and dips, are left out.", "A reflectance is a flat surface's at normal incidence, and the colour is that of its mirror reflection in daylight. They and ε are means over polarisations. The film is free-standing and has that mean ε, and the sunlight is AM1.5G. The sphere is far smaller than the wavelength, and a value for a range is a mean over photon energy.", "The lowest plasmon is taken as the first energy at which ε₁ rises through zero with an ε₂ under 2, or under 5 if that zero is sharp. The strongest peak of energy loss can lie far higher. Over 8 eV ε₁ often grazes zero, so the plasmon can be many eV wide, and another zero could have counted. Its energy hasn't been tested against measurement."], "values": {"unscreened_plasma_energy_of_free_electrons_eV": 5.14, "least_unscreened_plasma_energy_over_polarisations_eV": 4.9, "polarisation_of_plasmon_and_onset": "along c", "lowest_plasmon_eV": 15.35, "interband_onset_eV": null, "reflectance_percent": {"450 nm": 46, "550 nm": 54, "633 nm": 55, "650 nm": 55}, "permittivity_at_633_nm": {"ε1": -0.43, "ε2": 22}, "interband_ε2": {"0.5 eV": 22, "0.75 eV": 25, "1 eV": 23, "1.25 eV": 20, "1.5 eV": 22, "2 eV": 21, "3 eV": 13, "5 eV": 9.0}, "plasmonic_quality_−ε1/ε2_at_633_nm": 0.02, "colour_CIELAB": {"L*": 78, "a*": -1, "b*": 8, "C*": 8}, "sunlight_absorbed_by_an_opaque_piece_percent": 44, "daylight_through_a_10_nm_film_percent": 25, "width_of_hyperbolic_range_eV": 0.0, "absorption_of_a_small_sphere_in_water_um2_per_um3": {"400 to 700 nm": 16, "700 to 1350 nm": 5.8}, "mean_interband_ε2_from_800_to_2500_nm": 22}, "structure": {"cell": {"a": 2.979, "c": 9.89}, "sites": [["Zr", "1a", 0, 0, 0], ["Rh", "1d", 0.5, 0.5, 0.5], ["Rh", "2h", 0.5, 0.5, 0.1962], ["Al", "2g", 0, 0, 0.3451]], "relaxed_in": "r²SCAN", "starting_structure": "a calculated one from the Alexandria database"}, "ground_state": {"method": "r²SCAN", "program": "dft", "energy_above_hull_meV_per_atom": 52, "magnetic_order": "none"}, "notes_on_the_results": {"notes": ["The free electrons' plasma energy is 5.14 eV (4.9 across c and 5.6 along c). The plasmon is given for light polarised along c, where the crystal conducts best. That polarisation's ε₁ first rises through zero at 1.46 eV, but with an ε₂ of 20 that is too damped to count as a plasmon. The lowest zero that is sharp, or has little loss, is the plasmon at 15.35 eV.", "For light polarised along c, the ε₂ of the transitions between bands is already over 1 at 0.3 eV, the lowest energy that is looked at, so no onset is given. A clear window, in which it stays under 1 just above the plasmon, is looked for only where the plasmon lies under 5 eV.", "At 633 nm, by axis, ε is 0.63 + 21i across c and −2.6 + 22i along c. Depending on the polarisation, it reflects 54% across c and 58% along c, a contrast of 3 points by the unrounded values.", "The absorption of a small sphere of it in water has no strong, clear peak between 0.5 and 5 eV, but rises to 54 μm² per μm³ by 5 eV. The sphere's plasmon needs ε₁ near −3.5 and a small ε₂.", "From 1.69 eV to 2.62 eV, ε₁ is negative for one polarisation and positive for another, and that is the widest of several such stretches. But to count as hyperbolic it has to be larger in size than ε₂ in both, and no such range is 0.05 eV wide. Within that stretch it comes nearest at 2.57 eV, where ε is 1.5 + 15i across c and −1.0 + 9.3i along c."]}, "run_times": {"this_property": ["r²SCAN single point with independent-particle optics (6 atoms, 600 k-points, 300-point k-mesh for the optics, 84 bands, k·p interpolation between the k-points): 55 s on 4 vCPUs (AMD EPYC)."]}}